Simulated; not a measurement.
{"material": "amorphous Zn₆₇Ga₂₅In₈ oxide", "nominal_atomic_percent": {"Ga": 11.55, "In": 3.7, "O": 53.81, "Zn": 30.95}, "how_its_cells_were_made": "The learned potential PET-MAD-S 1.6 cooled 6 melts of about 102 atoms (starting temperature 2600 to 3500 K) at 57 to 78 K/ps, with its pressure corrected to DFT's, to 45% of their starting temperature, and then to 300 K in a few ps. VASP, in r²SCAN+rVV10 without spin, then relaxed each glass's atoms and volume at 0 K. Springs kept the hot anions from pairing. So fast a quench leaves more disorder than a real glass has, and the composition may really crystallise or unmix.", "cell": "Number 1 of 6. One cell's values scatter about the glass's.", "atoms_in_the_cell": {"Ga": 12, "In": 4, "O": 56, "Zn": 32}, "structure": {"method": "A learned potential's quench, last relaxed in r²SCAN+rVV10 by our DFT code.", "cubic_cell_side_angstrom": 10.939, "positions_angstrom": {"Ga": [[1.23, 3.75, 7.4], [5.2, 2.45, 9.82], [0.22, 4.08, 10.46], [8.42, 3.88, 2.76], [10.66, 6.05, 1.39], [6.12, 3.42, 6.96], [10.63, 0.74, 10.64], [4.24, 10.34, 5.14], [10.47, 5.1, 4.92], [0.1, 0.75, 7.29], [1.59, 9.68, 9.54], [4.64, 10.51, 9.95]], "In": [[8.97, 4.5, 7.9], [1.59, 6.65, 9.43], [6.49, 8.28, 9.83], [10.73, 8.23, 4.0]], "O": [[0.71, 8.39, 8.28], [2.9, 6.66, 7.79], [4.13, 3.86, 9.56], [10.66, 6.12, 10.46], [4.46, 9.31, 3.6], [1.72, 8.26, 10.79], [1.44, 10.77, 0.12], [8.8, 0.96, 10.05], [9.38, 3.87, 9.8], [6.36, 10.39, 9.22], [1.45, 1.96, 7.18], [4.13, 1.18, 10.69], [3.58, 3.89, 2.77], [10.63, 4.39, 6.64], [5.82, 10.81, 5.92], [9.08, 9.48, 3.92], [1.44, 7.51, 5.08], [9.99, 10.67, 1.19], [8.22, 1.02, 4.45], [1.29, 4.56, 9.02], [7.83, 3.75, 6.41], [4.95, 9.11, 0.25], [6.2, 2.11, 8.27], [0.05, 10.77, 8.91], [3.14, 0.89, 4.83], [5.35, 1.16, 3.0], [4.52, 6.01, 4.95], [6.73, 4.62, 2.98], [0.31, 10.56, 5.79], [9.64, 3.67, 4.11], [3.24, 9.18, 6.09], [3.3, 9.88, 8.87], [9.55, 6.68, 4.92], [5.7, 5.05, 7.66], [7.15, 10.72, 1.56], [6.4, 2.98, 0.14], [6.81, 6.32, 10.66], [10.73, 7.7, 2.03], [5.22, 2.87, 5.44], [6.86, 7.78, 5.52], [8.61, 9.35, 7.07], [3.53, 6.14, 10.77], [3.34, 7.07, 2.43], [5.69, 7.96, 7.95], [8.71, 6.5, 8.13], [8.59, 8.58, 10.09], [8.44, 2.3, 1.85], [0.63, 2.32, 10.76], [9.27, 1.29, 7.07], [6.51, 7.73, 2.46], [8.99, 5.33, 1.7], [2.78, 4.17, 6.48], [1.0, 4.68, 1.25], [1.77, 1.71, 2.56], [1.26, 9.63, 3.2], [1.18, 4.96, 4.16]], "Zn": [[2.65, 8.38, 3.71], [8.31, 10.22, 0.15], [5.75, 6.51, 6.45], [1.36, 8.87, 6.49], [6.6, 9.37, 6.88], [5.66, 9.71, 2.13], [8.81, 6.54, 10.08], [9.79, 9.01, 8.58], [8.96, 2.48, 5.49], [7.69, 8.22, 3.85], [8.79, 0.34, 2.67], [3.06, 5.3, 1.54], [5.09, 4.33, 3.98], [0.61, 9.38, 1.33], [6.32, 1.29, 4.67], [3.81, 8.35, 7.72], [8.57, 7.39, 6.46], [2.56, 5.84, 5.27], [6.48, 1.7, 1.6], [8.31, 2.7, 10.85], [3.47, 7.92, 0.68], [1.39, 0.34, 4.1], [3.76, 4.97, 8.03], [7.11, 6.07, 1.68], [7.73, 0.85, 8.42], [3.26, 2.39, 5.96], [9.08, 10.56, 5.59], [3.66, 1.91, 3.02], [5.23, 5.28, 10.25], [2.29, 1.5, 0.57], [4.99, 7.26, 3.57], [1.43, 3.58, 2.91]]}}, "density": {"method": "The volume that VASP's r²SCAN+rVV10 gave after the learned potential's quench.", "known_error": "It was 4% from the measured density (root mean square) in 45 oxide glasses and dense films.", "g_per_cm3": 5.43}, "thermal_conductivity": {"method": "Calculated by the harmonic theory of Allen and Feldman, in r²SCAN+rVV10 without spin, by our plane-wave PAW DFT code. That relaxed the cell's atoms again at its volume, to 0.003 eV/Å, and found its force constants by perturbation theory, at 500 eV and Γ. They were interpolated to 4×4×4 wavevectors, with the long-ranged forces of the Born charges. A mode's diffusivity sums its couplings to the others by the heat flux, and we gave that sum's delta function a Gaussian's standard deviation of 0.91 meV, which is four spacings of the lower half of the modes. The modes have Bose–Einstein statistics, and the structure is frozen at every temperature. Anharmonicity, the long free paths of sound waves, any electrons' heat and a film's interfaces are left out.", "known_error": "It usually reads low, and it failed its check on films. For about 55 bulk oxide glasses at room temperature, it gave a median 0.8 of the measured value, and 0.65 to 1.1 for eight in ten. About a quarter of those were measured as diffusivities, which we multiplied by our own heat capacities. For 19 oxide and nitride films the median was 0.8 too, but that range was 0.5 to 1.6, and it predicted the changes between one laboratory's films no better than assuming none. In–Zn and In–Ga–Zn oxides read 0.45 to 0.75, and no oxide of Hf or Zr could be checked. Other temperatures are nearly unchecked, and the cold values can be much lower still, as Si₃N₄'s was at 100 K.", "at_300_k_w_per_m_k": 0.727, "along_x_y_and_z_at_300_k_w_per_m_k": [0.722, 0.765, 0.694], "by_temperature_w_per_m_k": {"100 K": 0.446, "150 K": 0.563, "200 K": 0.64, "250 K": 0.691, "300 K": 0.727, "400 K": 0.769, "500 K": 0.792, "600 K": 0.806}}, "dielectric_response": {"method": "Perturbation theory in r²SCAN+rVV10 by our DFT code, on a shifted 2×2×2 mesh, with the ions' part from the harmonic modes at Γ. One soft mode can dominate that part in a cell.", "known_error": "These weren't themselves checked against measurements. In 356 oxide cells both constants were a median 2% above those of a method in VASP, whose static constant erred by about 25% against measured oxides. That one was 1.6 to 1.8 times too high for five of nine films with much La or Zr, and only 0.4 to 0.6 of the four highest measured constants, those of Nb₂O₅, SrTa₂O₆, LaLuO₃ and a bismuth borate.", "electronic_dielectric_constant": 4.0, "static_dielectric_constant": 12.9, "mean_born_charges_e": {"Ga": 2.8, "In": 3.06, "O": -2.01, "Zn": 2.09}}, "run_times": ["r²SCAN+rVV10 relaxation, perturbation theory with a field and Allen–Feldman sums in our DFT code (104 atoms): 626 s on 16 vCPUs (AMD EPYC)."]}